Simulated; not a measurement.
{"formula": "GaN", "crystal": "GaN", "space_group": "P6_3mc", "property": "how much a point defect lowers the lattice thermal conductivity", "of": {"defect": "Si on Ga's site", "site": "2b (0.3333, 0.6667, 0)", "charge": 1, "unpaired_electrons": 0, "guest's_distance_from_that_site_in_r²SCAN_Å": 0.0, "masses_amu": {"Si": 28.1, "Ga": 69.7}, "1e20_per_cm3_as_percent_of_the_atoms": 0.11}, "series": ["Defects on Ga's site in GaN, at a charge of +1, as scatterers of heat", "Si on Ga's site in GaN, at each charge, as a scatterer of heat", "Si on Ga's site in different crystals, at a charge of +1, as a scatterer of heat"], "method": {"programs": "VASP 6.6.1 for the forces, phono3py 4.13 for three-phonon scattering and the Boltzmann equation, FourPhonon 1.3 for four-phonon scattering, and our own scripts for the sum over the three lowest branches, isotope scattering (by Tamura's formula), relaxations, force constants and T-matrix", "steps": ["The defect's spin and starting structure were taken from a separate search of ours in VASP, among several structures. By that search's energies in r²SCAN, set against HSE06's band edges, this is its stable charge for Fermi levels from 0 to 3.19 eV above the valence-band top, in a gap of 3.21 eV.", "It was relaxed in r²SCAN in supercells of 72 and 192 sites, and from r²SCAN's structure in HSE06 and in PBEsol in 72, each at that method's own lattice constants, in a uniform background charge. Since one k-point can distort a defect in the small supercell, r²SCAN relaxed it there with 3 symmetric ones, and the force that one alone then leaves was taken out of the other two methods' relaxations. Its distances and stretching constants are given for the large supercell in r²SCAN, and for the small one in the other two.", "In each of those, force constants were calculated for the guest and its first neighbours, and for any far-moved or spin-bearing atoms and their neighbours, by moves of ±0.02 Å, with symmetry used for equivalent atoms. In r²SCAN's small supercell that was done for the nearest 18 atoms, out to about the second neighbours, and every method takes the outer ones' part from there. HSE06 and PBEsol take the change from the small supercell to the large one from r²SCAN. Further out, to about 9 Å, the change in the force constants comes from the defect's strain and the pure crystal's third-order constants.", "Each phonon's rate of scattering is the T-matrix's, which holds to all orders for one defect in an endless crystal (after Mingo and others, 2010). It's averaged over the defect's orientations, multiplied by the concentration, and added to the phonon's other rates. A rate that is given for a frequency is a weighted mean over the phonons within about 12% of it, each scaled to it as the fourth power (or within about 20% and as the square, for the pure crystal's). So near a sharp resonance it can be far from the rate at that very frequency. Mass and bonds interfere, so their separate parts don't add up to the whole. A resonance here is a frequency at which one scattering channel's phase shift rises through an odd multiple of π/2, where that channel scatters as strongly as it can. It may be sharp or very broad, and is counted only if the shift goes on by at least 0.1π before it falls back. The shifts are found with the crystal's spectrum smoothed over about 0.2% of its highest frequency, so a resonance that needs a sharper feature of that spectrum, such as a flat band's edge, isn't counted. In 200 tests on coarser grids of frequencies and wavevectors, 96% gave the same result within 3%. In the others the lowest resonance moved by up to 60%, or was found on only one grid.", "The pure crystal was relaxed in each method, at 0 K and with no thermal expansion. HSE06's was relaxed in r²SCAN with the hybrid's change in the forces and stress added, as found in a supercell of 72 atoms.", "Its harmonic force constants come from moving each atom by ±0.02 Å, in r²SCAN in a supercell of 192 atoms. HSE06's and PBEsol's are those, plus the method's own difference from r²SCAN in 72 atoms. Each supercell has one k-point, away from Γ, and a cutoff of 420 eV. The dipoles' long-range part has VASP's Born charges in PBEsol, and the electronic permittivity in r²SCAN from our DFT code. It's multiplied by 1.05 in HSE06 and 0.91 in PBEsol, as fitted to their distant force constants.", "Its third- and fourth-order constants were fitted to the forces in small, randomly shaken supercells, in r²SCAN and in PBEsol. HSE06 has no fit of its own. It takes r²SCAN's, with the third order multiplied by 0.99, the ratio of the two methods' cubic forces in one shaken supercell.", "The conductivity is the lattice's alone, with three-phonon, four-phonon and natural isotope scattering, and is a mean over directions unless one is named. Relaxation times were summed over a mesh of 10,935 wavevectors, except in the three lowest branches, which our own script summed over 6,000 distinct ones that crowd towards Γ. There the three- and four-phonon rates are interpolated, with the three-phonon ones near Γ calculated on meshes two and four times as fine. For longer waves than were calculated, both are taken to fall as the square of the frequency. What the full solution of the Boltzmann equation adds to the relaxation times' result was taken from a mesh of 2,025 wavevectors, and the tunnelling between branches was added."], "known_error": "This method missed our pass mark against measurements at 300 K. For 11 impurities that give few free carriers, r²SCAN's added thermal resistivity is typically off by a factor of 1.6, either way, where the mark was 1.5. The worst three are off by 2.5 to 3, and the conductivity itself typically by 22%. Of 21 pairs of their samples that differ clearly, 15 are in the right order. A twelfth impurity gave no result. It's much worse for dopants that give free carriers. For five in Si, 3C-SiC and GaN, the measured added resistivity is typically four times r²SCAN's, and can be far more, probably because the carriers' own scattering is left out. So these values aren't those of a crystal with that many free carriers. The change in the force constants is cut off beyond the nearest atoms, in every method alike. Against r²SCAN's own forces for a frozen sound wave, on ten dopants, that put the bonds' part of the scattering off by about 10% in the middle of the acoustic band, and by a typical factor of 1.5 (2.7 at worst) at the lowest frequencies tested, either way. Against published calculations of 12 defects, r²SCAN's added resistivity is within 40% for nine. For three shallow dopants it's about two to four times smaller than theirs, which we haven't explained."}, "results": {"r²SCAN": {"mean_conductivity_at_300_K_without_free_carriers_W_per_m_K": {"pure": 236, "1e17 per cm³": 236, "1e18 per cm³": 234, "1e19 per cm³": 218, "1e20 per cm³": 158, "1e21 per cm³": 75.7}, "defects_per_cm3_that_lower_it_by": {"a tenth": 1.4e+19, "half": 3e+20}, "with_1e20_defects_per_cm3": {"fall_at_300_K_percent": 33, "added_thermal_resistivity_at_300_K_m_K_per_kW": 2.1, "conductivity_at_300_K_with_part_of_the_scattering_W_per_m_K": {"the change of mass alone": 174, "the change of the bonds alone": 185}, "other_conductivities_W_per_m_K": {"across c, at 300 K": {"pure": 234, "with_defects": 158}, "along c, at 300 K": {"pure": 241, "with_defects": 158}, "at 200 K": {"pure": 388, "with_defects": 250}, "at 400 K": {"pure": 169, "with_defects": 117}, "at 600 K": {"pure": 106, "with_defects": 78.5}, "with boundaries that limit free paths to 20 nm, at 300 K": {"pure": 21.3, "with_defects": 17.7}, "with boundaries that limit free paths to 100 nm, at 300 K": {"pure": 61.5, "with_defects": 42.3}, "with boundaries that limit free paths to 1000 nm, at 300 K": {"pure": 147, "with_defects": 90.2}}, "below_which_half_of_the_heat_is_carried_by_relaxation_times_at_300_K": {"frequency_THz": {"pure": 3.5}, "free_path_nm": {"pure": 350}}, "mean_scattering_rates_of_phonons_at_300_K_per_ns": {"1 THz": {"by_the_defects": 0.027, "by_their_mass_alone": 0.016, "by_their_bonds_alone": 0.011, "in_the_pure_crystal": 1.3}, "1.5 THz": {"by_the_defects": 0.14, "by_their_mass_alone": 0.078, "by_their_bonds_alone": 0.053, "in_the_pure_crystal": 2.2}, "2 THz": {"by_the_defects": 0.44, "by_their_mass_alone": 0.24, "by_their_bonds_alone": 0.17, "in_the_pure_crystal": 3.9}, "3 THz": {"by_the_defects": 2.3, "by_their_mass_alone": 1.2, "by_their_bonds_alone": 1.0, "in_the_pure_crystal": 12}, "4 THz": {"by_the_defects": 8.4, "by_their_mass_alone": 4.4, "by_their_bonds_alone": 4.9, "in_the_pure_crystal": 30}, "6 THz": {"by_the_defects": 49, "by_their_mass_alone": 35, "by_their_bonds_alone": 28, "in_the_pure_crystal": 27}}}, "lowest_resonance": {"frequency_THz": 7.5}, "the_guest's_neighbours": [{"to": "4 N", "distance_Å": 1.78, "stretching_constant_eV_per_Å2": 11.2}], "Ga's_neighbours_in_the_pure_crystal": [{"to": "4 N", "distance_Å": 1.95, "stretching_constant_eV_per_Å2": 8.2}], "principal_stiffnesses_against_moving_that_atom_alone_eV_per_Å2": {"Si": [28.8, 29.8, 29.8], "Ga in the pure crystal": [18.7, 19.2, 19.2]}}, "HSE06": {"mean_conductivity_at_300_K_without_free_carriers_W_per_m_K": {"pure": 234, "1e17 per cm³": 234, "1e18 per cm³": 233, "1e19 per cm³": 218, "1e20 per cm³": 162, "1e21 per cm³": 79.6}, "defects_per_cm3_that_lower_it_by": {"a tenth": 1.6e+19, "half": 3.4e+20}, "with_1e20_defects_per_cm3": {"fall_at_300_K_percent": 31, "added_thermal_resistivity_at_300_K_m_K_per_kW": 1.9, "conductivity_at_300_K_with_part_of_the_scattering_W_per_m_K": {"the change of mass alone": 177, "the change of the bonds alone": 187}, "other_conductivities_W_per_m_K": {"across c, at 300 K": {"pure": 235, "with_defects": 163}, "along c, at 300 K": {"pure": 234, "with_defects": 160}, "at 200 K": {"pure": 390, "with_defects": 258}, "at 400 K": {"pure": 167, "with_defects": 119}, "at 600 K": {"pure": 104, "with_defects": 79.4}, "with boundaries that limit free paths to 20 nm, at 300 K": {"pure": 21.5, "with_defects": 17.9}, "with boundaries that limit free paths to 100 nm, at 300 K": {"pure": 60.9, "with_defects": 42.6}, "with boundaries that limit free paths to 1000 nm, at 300 K": {"pure": 144, "with_defects": 90.8}}, "below_which_half_of_the_heat_is_carried_by_relaxation_times_at_300_K": {"frequency_THz": {"pure": 3.4}, "free_path_nm": {"pure": 370}}, "mean_scattering_rates_of_phonons_at_300_K_per_ns": {"1 THz": {"by_the_defects": 0.024, "by_their_mass_alone": 0.015, "by_their_bonds_alone": 0.0088, "in_the_pure_crystal": 1.2}, "1.5 THz": {"by_the_defects": 0.12, "by_their_mass_alone": 0.075, "by_their_bonds_alone": 0.045, "in_the_pure_crystal": 2.1}, "2 THz": {"by_the_defects": 0.4, "by_their_mass_alone": 0.23, "by_their_bonds_alone": 0.15, "in_the_pure_crystal": 3.9}, "3 THz": {"by_the_defects": 2.1, "by_their_mass_alone": 1.2, "by_their_bonds_alone": 0.92, "in_the_pure_crystal": 12}, "4 THz": {"by_the_defects": 7.5, "by_their_mass_alone": 4.1, "by_their_bonds_alone": 4.2, "in_the_pure_crystal": 30}, "6 THz": {"by_the_defects": 47, "by_their_mass_alone": 32, "by_their_bonds_alone": 27, "in_the_pure_crystal": 29}}}, "lowest_resonance": {"frequency_THz": 7.5}, "the_guest's_neighbours": [{"to": "4 N", "distance_Å": 1.79, "stretching_constant_eV_per_Å2": 11.1}], "Ga's_neighbours_in_the_pure_crystal": [{"to": "3 N", "distance_Å": 1.94, "stretching_constant_eV_per_Å2": 8.1}, {"to": "1 N", "distance_Å": 1.95, "stretching_constant_eV_per_Å2": 7.6}], "principal_stiffnesses_against_moving_that_atom_alone_eV_per_Å2": {"Si": [29.3, 30.5, 30.5], "Ga in the pure crystal": [18.4, 19.4, 19.4]}}, "PBEsol": {"mean_conductivity_at_300_K_without_free_carriers_W_per_m_K": {"pure": 221, "1e17 per cm³": 221, "1e18 per cm³": 219, "1e19 per cm³": 205, "1e20 per cm³": 151, "1e21 per cm³": 74.1}, "defects_per_cm3_that_lower_it_by": {"a tenth": 1.5e+19, "half": 3.3e+20}, "with_1e20_defects_per_cm3": {"fall_at_300_K_percent": 32, "added_thermal_resistivity_at_300_K_m_K_per_kW": 2.1, "conductivity_at_300_K_with_part_of_the_scattering_W_per_m_K": {"the change of mass alone": 164, "the change of the bonds alone": 176}, "other_conductivities_W_per_m_K": {"across c, at 300 K": {"pure": 220, "with_defects": 151}, "along c, at 300 K": {"pure": 223, "with_defects": 150}, "at 200 K": {"pure": 367, "with_defects": 241}, "at 400 K": {"pure": 157, "with_defects": 111}, "at 600 K": {"pure": 97.0, "with_defects": 73.7}, "with boundaries that limit free paths to 20 nm, at 300 K": {"pure": 20.6, "with_defects": 17.2}, "with boundaries that limit free paths to 100 nm, at 300 K": {"pure": 58.6, "with_defects": 40.9}, "with boundaries that limit free paths to 1000 nm, at 300 K": {"pure": 138, "with_defects": 86.3}}, "below_which_half_of_the_heat_is_carried_by_relaxation_times_at_300_K": {"frequency_THz": {"pure": 3.4}, "free_path_nm": {"pure": 350}}, "mean_scattering_rates_of_phonons_at_300_K_per_ns": {"1 THz": {"by_the_defects": 0.027, "by_their_mass_alone": 0.017, "by_their_bonds_alone": 0.0096, "in_the_pure_crystal": 1.3}, "1.5 THz": {"by_the_defects": 0.14, "by_their_mass_alone": 0.084, "by_their_bonds_alone": 0.05, "in_the_pure_crystal": 2.4}, "2 THz": {"by_the_defects": 0.45, "by_their_mass_alone": 0.26, "by_their_bonds_alone": 0.17, "in_the_pure_crystal": 4.1}, "3 THz": {"by_the_defects": 2.4, "by_their_mass_alone": 1.3, "by_their_bonds_alone": 1.1, "in_the_pure_crystal": 13}, "4 THz": {"by_the_defects": 9.4, "by_their_mass_alone": 5.1, "by_their_bonds_alone": 5.5, "in_the_pure_crystal": 33}, "6 THz": {"by_the_defects": 51, "by_their_mass_alone": 37, "by_their_bonds_alone": 26, "in_the_pure_crystal": 29}}}, "lowest_resonance": {"frequency_THz": 7.2}, "the_guest's_neighbours": [{"to": "4 N", "distance_Å": 1.79, "stretching_constant_eV_per_Å2": 10.9}], "Ga's_neighbours_in_the_pure_crystal": [{"to": "4 N", "distance_Å": 1.95, "stretching_constant_eV_per_Å2": 7.9}], "principal_stiffnesses_against_moving_that_atom_alone_eV_per_Å2": {"Si": [27.7, 28.8, 28.8], "Ga in the pure crystal": [17.7, 18.4, 18.4]}}}, "agreement": "At 300 K, 1e20 of these defects per cm³ lower the mean conductivity by 33% in r²SCAN, 31% in HSE06 and 32% in PBEsol. So the methods agree closely on the added resistivity, whose largest value is 1.10 times the smallest. Beside that of the Ga that it replaces, the guest's mean stiffness is 55% higher in r²SCAN, 58% higher in HSE06 and 56% higher in PBEsol. In every method the changes of mass and of the bonds scatter about equally. The lowest resonance is at 7.5 THz in r²SCAN, 7.5 THz in HSE06 and 7.2 THz in PBEsol.", "structure": {"host": {"cell_in_Å": {"r²SCAN": {"a": 3.189, "c": 5.193}, "HSE06": {"a": 3.184, "c": 5.18}, "PBEsol": {"a": 3.181, "c": 5.182}}, "sites_in_r²SCAN": [["Ga", "2b", 0.3333, 0.6667, 0.0], ["N", "2b", 0.3333, 0.6667, 0.3768]], "starting_structure": "a calculated one from the Materials Project"}, "the_guest's_place_in_r²SCAN_as_fractions_of_the_cell": [0.333, 0.667, 0.0], "nearby_atoms_in_r²SCAN_in_Å_from_the_guest_with_x_along_a_and_y_in_the_plane_of_a_and_b": [["Si", 0.0, 0.0, 0.0], ["N", 1.46, -0.84, -0.59], ["N", 0.0, 1.68, -0.59], ["N", -1.46, -0.84, -0.59], ["N", 0.0, 0.0, 1.79], ["Ga", 1.6, -0.93, 2.58], ["Ga", 0.0, 1.85, 2.58], ["Ga", 0.0, 1.82, -2.6], ["Ga", -1.6, -0.93, 2.58], ["Ga", 1.58, -0.91, -2.6], ["Ga", -1.6, 2.75, 0.01], ["Ga", 1.58, -2.76, 0.01], ["Ga", 3.18, 0.02, 0.01], ["Ga", 1.61, 2.75, 0.01], ["Ga", -3.18, 0.02, 0.01], ["Ga", -1.58, -0.91, -2.6], ["Ga", -1.58, -2.76, 0.01], ["N", 0.0, 0.0, -3.25]]}, "notes": {"on all the methods": ["These values are for this defect alone, spread at random, with no clusters or precipitates. The higher concentrations may be far more than the crystal can dissolve.", "A charged defect comes with free carriers or with other defects that balance its charge, and their own scattering is left out, as is any heat that carriers conduct. For a shallow dopant, the free carriers can scatter more than the dopant does.", "The charge's pull on the ions is included only within the supercell. In 16 tests in r²SCAN, carrying it on to 11 Å by Coulomb's law typically raised the added resistivity by about 10% (from −4 to +21%), so it's probably a little low here, unless other charges screen that pull. The rates at the lowest frequencies typically rose by half, and at most nearly threefold, while some others fell. In 56 more tests it moved the lowest resonance by over 10% in about a tenth, and at most by a factor of two.", "Spin–orbit coupling is left out.", "In r²SCAN, the added resistivity at 1e20 per cm³ changes by 1.4% without the finest mesh of wavevectors, by relaxation times, and by 0.33% if the second neighbours' own force constants come from the strain alone.", "The pure crystal's own force constants and scattering rates were calculated once beforehand, in 599 core-hours, which the runs below leave out.", "VASP prints its BRMIX warning once in a charged cell's first, rough run, since that starts from neutral atoms' density. That one is harmless."]}, "run_times": ["r²SCAN relaxation in VASP, 2 runs (72 to 192 atoms): 748 to 3,239 s each on 32 vCPUs (AMD EPYC, Intel Xeon).", "r²SCAN relaxation in VASP (72 atoms): 139 s on 16 vCPUs (Intel Xeon).", "r²SCAN force constants in VASP, 2 runs (72 atoms): 1,524 to 1,873 s each on 16 vCPUs (AMD EPYC).", "the change in the force constants, and the supercell's stability, 4 runs: 2 s each on 4 vCPUs (AMD EPYC).", "r²SCAN force constants in VASP, 3 runs (192 atoms): 3,326 to 3,689 s each on 32 vCPUs (AMD EPYC, Intel Xeon).", "the T-matrix, and the Boltzmann equation in phono3py, 3 runs: 185 to 261 s each on 16 vCPUs (AMD EPYC, Intel Xeon).", "the scattering's phase shifts, for any resonances, 3 runs: 57 to 72 s each on 16 vCPUs (AMD EPYC).", "HSE06 relaxation in VASP (72 atoms): 866 s on 32 vCPUs (AMD EPYC).", "HSE06 force constants in VASP, 3 runs (72 atoms): 1,236 to 1,908 s each on 32 vCPUs (Intel Xeon).", "PBEsol relaxation in VASP (72 atoms): 175 s on 16 vCPUs (Intel Xeon).", "PBEsol force constants in VASP (72 atoms): 796 s on 16 vCPUs (Intel Xeon)."]}